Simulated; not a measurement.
{"formula": "Gd6WO12", "space_group": "R-3", "property": "phonon spectrum", "method": {"name": "harmonic phonons by finite displacements in r²SCAN", "program": "The DFT code for the forces and phonopy 4.13 for the interpolation, with our own scripts for the force constants and sums", "known_error": "In our tests of r²SCAN on magnetic insulators, mostly with a U, the highest optical frequency at Γ, without any longitudinal shift, was typically 1% from the measured one and at worst 35% (17 crystals), and the entropy, which lacks the spins' part, up to 22% too low (4)."}, "notes": ["The force constants are from frozen waves at 4 distinct wavevectors, on a superlattice that is at least 13 Å across.", "The LO–TO splitting is from Born charges and ε∞ found by perturbation theory with PBEsol+U, on the crystal as relaxed in PBEsol+U, with a U of 6.2 eV on W, so the longitudinal modes and the highest frequency are less sure than the rest.", "The sums over the modes are given whether or not the crystal survives to each temperature, and leave out anharmonicity, thermal expansion and the spins' part.", "An instability between the calculated wavevectors could be missed, as could a weak one to a uniform strain.", "The Debye temperature is that of a Debye spectrum with the same mean frequency, and can lie far from the usual one, which rests on the sound waves.", "The dispersion's lines are in the reciprocal axes of the conventional cell, and run from Γ up to the wave that doubles the primitive cell. A point with * is interpolated, which is least sure for the lowest branches, and can make a real mode imaginary. At ζ = 0 the longitudinal modes have their shift for that direction.", "Wavevectors q are in the reciprocal axes of the conventional cell. After ≡ comes the shortest equivalent one.", "The values leave out spin–orbit coupling.", "The remaining notes are on the crystal's structure and ground state.", "In a wide-gap oxide of Ti, V, Nb, Ta, Mo or W, the gap in r²SCAN is typically 0 to 15% below the measured edge of absorption, by our tests.", "With spin–orbit coupling a gap in r²SCAN is usually too narrow, so it needn't be nearer the real one than the gap without.", "r²SCAN can choose the wrong magnetic order, or give one to a crystal that really has none."], "structure": {"cell": {"a": 9.896, "c": 9.472}, "sites": [["Gd", "18f", 0.044, 0.2558, 0.6448], ["W", "3a", 0, 0, 0], ["O", "18f", 0.0339, 0.2242, 0.4013], ["O", "18f", 0.0386, 0.1808, 0.8893]], "relaxed_in": "r²SCAN", "starting_structure": "a calculated one from the Materials Project"}, "values": {"has_imaginary_modes": false, "highest_frequency_cm-1": 786, "optical_frequencies_at_gamma_cm-1": [85, 85, 95, 103, 103, 110, 124, 124, 127, 134, 134, 143, 163, 165, 165, 188, 190, 190, 232, 232, 237, 237, 237, 257, 302, 302, 306, 325, 325, 338, 342, 342, 364, 364, 369, 383, 392, 392, 407, 430, 430, 438, 465, 505, 523, 523, 556, 557, 557, 569, 569, 631, 631, 784], "frequencies_at_zone_boundary_cm-1": {"q = (0, 1/2, 1)": [60, 71, 83, 84, 88, 94, 96, 105, 107, 118, 118, 124, 130, 134, 144, 153, 154, 175, 187, 193, 201, 204, 206, 232, 236, 264, 279, 308, 311, 315, 315, 322, 333, 338, 348, 367, 369, 380, 392, 412, 420, 424, 433, 443, 456, 490, 521, 521, 527, 528, 562, 591, 605, 607, 619, 669, 782], "q = (1/2, 0, 1/2)": [63, 67, 70, 72, 85, 91, 95, 101, 113, 115, 121, 124, 133, 135, 142, 150, 160, 179, 185, 194, 206, 209, 228, 234, 235, 244, 281, 300, 316, 316, 321, 325, 326, 333, 347, 369, 383, 384, 391, 412, 422, 426, 430, 433, 466, 477, 512, 523, 525, 539, 566, 572, 603, 604, 636, 658, 783], "q = (0, 0, 3/2) ≡ (0, 1, 1/2)": [70, 70, 83, 100, 100, 100, 100, 100, 101, 113, 113, 124, 126, 126, 140, 140, 162, 182, 182, 182, 202, 202, 217, 217, 238, 238, 294, 303, 303, 308, 308, 325, 334, 349, 349, 378, 378, 398, 398, 405, 408, 408, 431, 431, 489, 511, 511, 521, 525, 533, 533, 578, 625, 625, 642, 642, 781]}, "dispersion_cm-1": {"(ζ, 0, 0)": {"ζ = 0": [0, 0, 0, 85, 85, 95, 103, 109, 110, 124, 124, 127, 134, 143, 153, 163, 165, 175, 188, 190, 190, 232, 232, 237, 237, 240, 257, 302, 306, 325, 325, 338, 338, 342, 364, 364, 369, 371, 383, 392, 407, 430, 430, 438, 465, 492, 505, 523, 544, 556, 557, 557, 569, 631, 631, 650, 784], "ζ = 3/4*": [67, 69, 79, 83, 88, 91, 95, 100, 115, 117, 119, 122, 130, 137, 145, 153, 159, 166, 185, 192, 200, 208, 212, 217, 251, 266, 288, 302, 307, 311, 316, 322, 332, 336, 348, 362, 382, 391, 396, 403, 412, 420, 434, 445, 448, 501, 507, 528, 531, 535, 558, 577, 599, 614, 634, 659, 784], "ζ = 3/2": [60, 71, 83, 84, 88, 94, 96, 105, 107, 118, 118, 124, 130, 134, 144, 153, 154, 175, 187, 193, 201, 204, 206, 232, 236, 264, 279, 308, 311, 315, 315, 322, 333, 338, 348, 367, 369, 380, 392, 412, 420, 424, 433, 443, 456, 490, 521, 521, 527, 528, 562, 591, 605, 607, 619, 669, 782]}, "(ζ, ζ, 0)": {"ζ = 0": [0, 0, 0, 85, 85, 95, 103, 109, 110, 124, 124, 127, 134, 143, 153, 163, 165, 175, 188, 190, 190, 232, 232, 237, 237, 240, 257, 302, 306, 325, 325, 338, 338, 342, 364, 364, 369, 371, 383, 392, 407, 430, 430, 438, 465, 492, 505, 523, 544, 556, 557, 557, 569, 631, 631, 650, 784], "ζ = 1/3*": [51, 60, 82, 85, 90, 95, 99, 104, 108, 112, 119, 123, 130, 133, 143, 155, 160, 177, 185, 191, 205, 206, 215, 230, 240, 262, 276, 297, 311, 313, 320, 323, 328, 338, 356, 361, 380, 384, 390, 412, 418, 424, 428, 442, 459, 485, 509, 524, 528, 539, 560, 588, 589, 619, 622, 663, 785], "ζ = 1/2": [60, 71, 83, 84, 88, 94, 96, 105, 107, 118, 118, 124, 130, 134, 144, 153, 154, 175, 187, 193, 201, 204, 206, 232, 236, 264, 279, 308, 311, 315, 315, 322, 333, 338, 348, 367, 369, 380, 392, 412, 420, 424, 433, 443, 456, 490, 521, 521, 527, 528, 562, 591, 605, 607, 619, 669, 782]}, "(0, 0, ζ)": {"ζ = 0": [0, 0, 0, 85, 85, 95, 103, 103, 110, 124, 124, 127, 134, 134, 147, 163, 165, 165, 188, 190, 190, 232, 232, 237, 237, 237, 277, 302, 302, 325, 325, 338, 342, 342, 364, 364, 369, 377, 392, 392, 407, 430, 430, 438, 446, 505, 519, 523, 523, 557, 557, 569, 569, 622, 631, 631, 784], "ζ = 3/4*": [65, 65, 77, 84, 84, 87, 93, 93, 117, 117, 128, 133, 133, 135, 139, 154, 160, 160, 192, 192, 197, 212, 212, 218, 257, 257, 295, 307, 307, 318, 318, 324, 336, 338, 338, 375, 375, 377, 407, 407, 409, 418, 436, 438, 438, 513, 514, 514, 540, 540, 546, 591, 597, 597, 647, 647, 781], "ζ = 3/2": [70, 70, 83, 100, 100, 100, 100, 100, 101, 113, 113, 124, 126, 126, 140, 140, 162, 182, 182, 182, 202, 202, 217, 217, 238, 238, 294, 303, 303, 308, 308, 325, 334, 349, 349, 378, 378, 398, 398, 405, 408, 408, 431, 431, 489, 511, 511, 521, 525, 533, 533, 578, 625, 625, 642, 642, 781]}}, "density_of_states": {"bin_width_cm-1": 40, "percent_of_modes": [0, 5, 13, 10, 7, 7, 4, 7, 8, 7, 8, 3, 4, 6, 3, 4, 2, 0, 0, 2]}, "mean_frequency_cm-1": 311, "mean_frequency_by_element_cm-1": {"Gd": 139, "W": 181, "O": 408}, "debye_temperature_of_the_mean_frequency_K": 597, "widest_gap_cm-1": 111, "branch_groups": [{"branches": 56, "range_cm-1": [0, 669], "kinetic_energy_percent": {"O": 63, "Gd": 32}}, {"branches": 1, "range_cm-1": [780, 786], "kinetic_energy_percent": {"O": 100}}], "zero_point_energy_meV_per_atom": 57.9, "vibrational_free_energy_meV_per_atom": {"50 K": 58, "100 K": 55, "200 K": 44, "298 K": 25, "600 K": -73, "1000 K": -258}, "vibrational_entropy_J_per_K_mol_atoms": {"50 K": 1.9, "100 K": 6.4, "200 K": 15.3, "298 K": 22.7, "600 K": 38.2, "1000 K": 50.4}, "isochoric_heat_capacity_J_per_K_mol_atoms": {"50 K": 4.0, "100 K": 9.4, "200 K": 16.6, "298 K": 20.1, "600 K": 23.5, "1000 K": 24.4}, "isochoric_specific_heat_at_298_K_J_per_g_K": 0.29, "mean_on_site_force_constant_N_per_m": {"Gd": 229, "W": 518, "O": 178}, "rms_displacement_along_one_axis_at_298_K_Å": {"Gd": 0.068, "W": 0.057, "O": 0.081}, "rms_displacement_along_one_axis_at_0_K_Å": {"Gd": 0.031, "W": 0.027, "O": 0.056}, "rms_displacement_by_axis_at_298_K_Å": {"Gd": {"c": 0.066, "perpendicular to c": 0.069}, "W": {"c": 0.057, "perpendicular to c": 0.057}, "O": {"c": 0.079, "perpendicular to c": 0.082}}}, "measured": ["Measured on Gd6WO12 (phase not stated): standard entropy 29.95 J/(K·mol of atoms) (298 K).", "Measured on Gd6WO12 (phase not stated): standard entropy 569 J/(mol K) (298 K)."], "ground_state": {"method": "r²SCAN", "program": "dft", "energy_above_hull_meV_per_atom": 0, "magnetic_order": "antiferromagnetic"}, "notes_on_the_results": {"notes": ["The optical frequencies at Γ are without the shift of the longitudinal modes, which takes none above the highest.", "The zone's boundary is listed only where a wave doubles the cell. The softest mode there has 88% of its kinetic energy on Gd and 12% on O, and moves the atoms mostly perpendicular to c. Gd moves furthest.", "The forces are those of its calculated antiferromagnetic order at 0 K."]}, "run_times": {"this_property": ["r²SCAN single point (19 atoms, 4×4×4 k-mesh, spin-polarised): 48 s on 4 vCPUs (AMD EPYC).", "r²SCAN single point, 91 runs (spin-polarised): from 19 s (19 atoms, 4×4×4 k-mesh) to 81 s (38 atoms, 32 k-points) on 16 vCPUs (AMD EPYC), summing to 83 min.", "PBEsol+U single point, 2 runs (19 atoms, spin-polarised): 20 s (54 k-points) and 63 s (160 k-points) on 4 vCPUs.", "PBEsol+U relaxation (19 atoms, 54 k-points, spin-polarised, 7 steps): 33 s on 4 vCPUs (AMD EPYC 9R45).", "PBEsol+U single point with band energies, 3 runs (19 atoms, 160 k-points, spin-polarised): from 51 s (bands at 37 k-points) to 1.7 min (bands at 63 k-points) on 4 vCPUs, summing to 3.5 min.", "PBEsol+U DFPT permittivity and Born charges with their ground state (19 atoms, 54 k-points, 96-point k-mesh for the field's response in a reduced basis, spin-polarised): 3.1 min on 16 vCPUs (Intel Xeon 6975P-C).", "phonopy, phonon spectrum and thermal properties from given force constants (19 atoms): 5 s on 4 vCPUs (AMD EPYC).", "phonopy, phonon density of states from given force constants (19 atoms): 3 s on 4 vCPUs (AMD EPYC).", "phonopy, phonon dispersion from given force constants (19 atoms): 2 s on 4 vCPUs (AMD EPYC).", "Together these used 23 vCPU-hours."]}}